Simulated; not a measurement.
{"formula": "CaMg2Cl6·12H2O", "space_group": "R-3", "property": "band gap under pressure", "method": {"name": "r²SCAN+rVV10, from cells of slightly less and more volume with the shape and atoms relaxed, at 0 K", "program": "dft", "known_error": "In our tests of r²SCAN on nine mostly stiff crystals without moments, the gap's dE/d ln V was on average 1.0 eV from the measured one and its dE/dP 7 meV per GPa, though a soft crystal's error per GPa can be many times that."}, "notes": ["Its molecules, chains or layers are only weakly bound to one another, so the modulus, and any slope per GPa, is rough.", "The remaining notes are on the crystal's structure and ground state.", "In a crystal of molecules, the gap in r²SCAN+rVV10 was typically 35 to 45% narrower than by G₀W₀ in our tests."], "values": {"gap_slope_with_pressure_meV_per_GPa": 193, "gap_slope_with_log_volume_eV": -2.82, "least_direct_gap_slope_with_log_volume_eV": -2.91, "hydrostatic_bulk_modulus_GPa": 14.6}, "structure": {"cell": {"a": 9.974, "c": 17.177}, "sites": [["Ca", "3a", 0, 0, 0], ["Mg", "6c", 0, 0, 0.324], ["O", "18f", 0.0659, 0.1937, 0.3902], ["O", "18f", 0.0747, 0.1915, 0.7457], ["H", "18f", 0.0033, 0.7785, 0.5843], ["H", "18f", 0.0326, 0.1843, 0.7979], ["H", "18f", 0.0482, 0.5574, 0.4111], ["H", "18f", 0.0902, 0.8297, 0.4084], ["Cl", "18f", 0.0735, 0.8232, 0.0939]], "relaxed_in": "r²SCAN+rVV10", "starting_structure": "a measured one from the Crystallography Open Database"}, "ground_state": {"method": "r²SCAN+rVV10", "program": "dft", "energy_above_hull_meV_per_atom": 5, "band_gap_eV": 5.88, "magnetic_order": "none"}, "notes_on_the_results": {"notes": ["With 2% less and more volume (steps of 0.02 in ln V), and the shape and atoms relaxed, the pressure changes by +0.36 and −0.22 GPa, which is a bulk modulus of 14.6 GPa. Each 1% of volume changes a by 0.16% and c by 0.69%.", "The r²SCAN+rVV10 gap changes by +57 meV when squeezed and by −56 meV when stretched, so dE/d ln V is −2.82 eV and dE/dP is 192.9 meV per GPa.", "The least direct gap changes by +60 meV when squeezed and by −56 meV when stretched, so its dE/d ln V is −2.91 eV and its dE/dP is 198.7 meV per GPa."]}, "run_times": {"this_property": ["r²SCAN+rVV10 relaxation in a fixed cell, 7 runs (45 atoms, 80 k-points): from 10 s (1 step) to 57 s (7 steps) on 16 vCPUs, summing to 3.8 min.", "r²SCAN+rVV10 single point with band energies, 3 runs (45 atoms, 3×3×3 k-mesh): from 12 s (bands at 31 k-points) to 16 s (bands at 30 k-points) on 16 vCPUs (Intel Xeon), summing to 40 s.", "Together these used 71 vCPU-minutes."]}}